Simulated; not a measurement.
{"material": "amorphous Hf₅₃Al₃₉Nb₈ oxide", "family": "amorphous high-κ oxides", "design": {"base": "Hf", "second": "Al", "second_percent": 39, "third": "Nb", "third_percent": 8, "fourth": null, "fourth_percent": 0, "nitrogen": 0}, "nominal_atomic_percent": {"Al": 13.71, "Hf": 18.63, "Nb": 2.81, "O": 64.85}, "method": "One cell of this glass, which learned potentials quenched from the melt and DFT then relaxed. One cell's values scatter about the glass's. Springs kept the hot anions from pairing. So fast a quench leaves more disorder than a real glass has, and the composition may really crystallise or unmix. VASP then calculated the cells in r²SCAN+rVV10 at one k-point, without spin. A learned potential proposes how the ions follow a strain or a field, and directions in which it slides are pinned. That can leave one cell's modulus a fifth too high. The moduli are Voigt's averages, an upper bound. Neighbours are counted within 1.32 times the cation's usual distance to its three nearest anions, and their means are over the cations. The mean bond length averages each kind of bond's median. The formation energy is from the elements' crystals and molecules, with no correction. The electrons' responses are plain r²SCAN's. The spectrum is of independent electrons on a finer mesh, with the empty bands raised by HSE06's shift. Tauc's line is fitted where α is 30,000 to 200,000 per cm, and no gap is given where it ends well below the cells' lowest transitions. The index is at 633 nm, from ε∞ in a finite field, with that spectrum's dispersion.", "check_against_measurements": {"summary": "Against measurements on dense films and bulk glasses of oxides and oxynitrides, this method's mean error, and its root-mean-square error in a change, were: density 1% low and 5% (45 cases); Young's modulus 18% low and 21% (29 cases); index 1% high and 3% (34 cases); dielectric constant κ 3% low and 37% (76 cases); Tauc gap 13% low and 23% (31 cases, and 1 with no value). Over amorphous materials of all sorts, they were 1% high and 2% for 50 bond lengths, and 1% high and 13% for 53 coordination numbers. No formation energy or thermal conductivity was compared.", "properties": {"density": {"bar": "met", "least_change_taken_as_resolved": "12%"}, "Young's modulus": {"bar": "missed, with an error in a change of 21% (23% among films), against a bar of 11% and 64% for predicting no change", "least_change_taken_as_resolved": "26%"}, "refractive index": {"bar": "missed, with an error in a change of 4.1% among films, against a bar of 3.5% and 19% for predicting no change", "least_change_taken_as_resolved": "7%"}, "dielectric constant κ": {"bar": "missed, with an error in a change of 37% (45% among films), against a bar of 15% and 90% for predicting no change", "least_change_taken_as_resolved": "57%"}, "Tauc gap": {"bar": "missed, with an error in a change of 23%, against a bar of 9% and 39% for predicting no change", "least_change_taken_as_resolved": "26%"}, "mean bond length": {"bar": "missed, with an error in a change of 2.7% among films, against a bar of 2% and 22% for predicting no change", "least_change_taken_as_resolved": "4%"}, "mean coordination number": {"bar": "missed, with an error in a change of 13% (15% among films), against a bar of 10% and 69% for predicting no change", "least_change_taken_as_resolved": "17%"}}}, "atoms_in_the_cell": {"Al": 14, "Hf": 19, "Nb": 2, "O": 64}, "density_g_per_cm3": 7.113, "youngs_modulus_gpa": 163.914, "mean_coordination": 5.657, "mean_bond_length_angstrom": 1.998, "formation_energy_ev_per_atom": -3.508, "static_dielectric_constant": 14.929, "refractive_index": 1.969, "bulk_modulus_gpa": 140.53, "shear_modulus_gpa": 62.773, "electronic_dielectric_constant": 3.776, "hse06_gap_between_levels_at_gamma_ev": 4.818, "failures": [], "structure_from_the_learned_potential": {"cubic_cell_side_angstrom": 10.518, "positions_angstrom": {"Al": [[6.662, 3.336, 9.699], [1.063, 3.35, 2.34], [0.849, 0.09, 10.028], [4.706, 6.411, 6.865], [4.069, 10.042, 0.412], [8.665, 1.369, 9.55], [0.992, 8.8, 6.855], [9.533, 9.906, 1.358], [7.41, 7.427, 7.943], [7.009, 9.648, 3.152], [7.877, 5.623, 0.108], [7.044, 8.495, 0.185], [7.511, 1.861, 4.512], [0.549, 5.818, 1.566]], "Hf": [[0.272, 3.798, 9.46], [5.22, 1.949, 6.525], [3.229, 6.235, 9.77], [2.67, 4.116, 6.874], [3.397, 1.585, 3.06], [7.464, 4.375, 7.118], [5.082, 6.982, 2.245], [8.453, 4.996, 2.991], [5.55, 4.391, 4.302], [0.091, 2.768, 5.1], [10.266, 7.347, 9.59], [1.949, 8.881, 2.149], [4.951, 8.996, 8.164], [9.916, 8.202, 4.182], [3.94, 9.486, 4.92], [6.318, 2.319, 1.72], [2.415, 0.787, 7.623], [10.308, 5.837, 6.362], [8.318, 10.246, 6.411]], "Nb": [[3.312, 2.478, 10.174], [2.296, 6.144, 4.176]], "O": [[4.122, 3.441, 5.568], [0.289, 4.079, 0.913], [7.855, 9.37, 1.513], [8.132, 9.093, 4.354], [6.021, 5.454, 6.128], [6.687, 6.93, 0.861], [5.05, 3.128, 10.506], [1.189, 4.653, 5.26], [0.967, 7.319, 5.378], [7.305, 3.298, 3.348], [9.225, 6.138, 1.526], [3.019, 7.886, 3.796], [2.434, 2.515, 1.353], [4.262, 5.892, 0.799], [0.433, 7.382, 7.784], [0.813, 7.215, 2.763], [6.724, 0.715, 5.712], [3.373, 8.093, 8.962], [5.736, 7.084, 8.279], [1.561, 2.28, 3.691], [2.697, 10.236, 3.355], [1.083, 9.918, 8.377], [9.129, 1.412, 5.117], [7.08, 0.891, 3.021], [9.818, 0.772, 0.286], [0.027, 8.934, 0.274], [4.384, 0.974, 4.705], [7.077, 4.966, 9.1], [7.197, 1.728, 10.452], [3.621, 2.533, 7.913], [3.681, 0.592, 9.474], [9.517, 5.518, 9.666], [1.753, 4.986, 2.68], [2.142, 10.274, 0.691], [7.017, 8.979, 7.266], [2.242, 9.799, 6.117], [1.349, 1.788, 9.36], [6.706, 3.133, 5.58], [6.412, 2.784, 8.008], [9.979, 3.629, 3.301], [2.458, 4.107, 9.744], [10.46, 9.651, 2.815], [4.815, 3.079, 2.892], [5.497, 8.816, 3.386], [6.609, 5.844, 3.298], [0.886, 4.794, 7.791], [4.535, 8.106, 6.28], [5.676, 9.407, 10.096], [4.114, 5.675, 3.536], [9.26, 4.028, 6.156], [1.458, 2.232, 6.533], [7.392, 4.115, 0.967], [4.648, 0.871, 1.494], [8.754, 0.332, 8.192], [9.091, 2.959, 8.971], [3.855, 5.34, 8.065], [3.21, 5.899, 5.853], [4.394, 0.116, 7.056], [1.346, 6.554, 0.119], [3.79, 8.462, 1.296], [10.031, 9.213, 5.982], [8.458, 6.295, 7.149], [8.222, 7.872, 9.499], [9.266, 6.255, 4.421]]}}, "structure_relaxed_by_dft": {"cubic_cell_side_angstrom": 10.514, "positions_angstrom": {"Al": [[6.645, 3.357, 9.703], [1.053, 3.34, 2.332], [0.841, 0.087, 10.016], [4.702, 6.401, 6.868], [4.067, 10.04, 0.402], [8.656, 1.382, 9.544], [0.998, 8.78, 6.844], [9.531, 9.922, 1.366], [7.4, 7.395, 7.953], [7.012, 9.652, 3.148], [7.89, 5.645, 0.109], [7.038, 8.496, 0.195], [7.506, 1.853, 4.517], [0.553, 5.819, 1.561]], "Hf": [[0.268, 3.804, 9.447], [5.207, 1.949, 6.525], [3.23, 6.216, 9.767], [2.668, 4.112, 6.865], [3.393, 1.594, 3.061], [7.477, 4.353, 7.122], [5.076, 6.982, 2.265], [8.448, 4.994, 2.978], [5.557, 4.388, 4.311], [0.087, 2.761, 5.093], [10.267, 7.356, 9.584], [1.963, 8.876, 2.145], [4.959, 8.994, 8.155], [9.915, 8.2, 4.176], [3.953, 9.487, 4.907], [6.313, 2.334, 1.725], [2.401, 0.782, 7.607], [10.302, 5.839, 6.35], [8.314, 10.23, 6.41]], "Nb": [[3.311, 2.466, 10.166], [2.296, 6.133, 4.17]], "O": [[4.118, 3.437, 5.563], [0.285, 4.083, 0.91], [7.858, 9.37, 1.517], [8.129, 9.088, 4.35], [6.014, 5.432, 6.139], [6.68, 6.936, 0.886], [5.036, 3.147, 10.5], [1.188, 4.655, 5.248], [0.976, 7.328, 5.37], [7.306, 3.3, 3.36], [9.227, 6.151, 1.523], [3.042, 7.881, 3.775], [2.421, 2.508, 1.35], [4.246, 5.895, 0.822], [0.436, 7.366, 7.774], [0.826, 7.209, 2.76], [6.718, 0.704, 5.718], [3.374, 8.078, 8.952], [5.722, 7.07, 8.281], [1.567, 2.289, 3.694], [2.702, 10.24, 3.354], [1.075, 9.904, 8.367], [9.126, 1.397, 5.117], [7.066, 0.897, 3.024], [9.812, 0.791, 0.287], [0.008, 8.946, 0.266], [4.387, 0.981, 4.705], [7.088, 4.977, 9.101], [7.192, 1.748, 10.448], [3.608, 2.525, 7.916], [3.677, 0.588, 9.46], [9.533, 5.52, 9.662], [1.75, 4.976, 2.681], [2.14, 10.259, 0.68], [7.02, 8.964, 7.288], [2.245, 9.786, 6.112], [1.344, 1.783, 9.348], [6.707, 3.116, 5.585], [6.387, 2.795, 8.017], [9.972, 3.624, 3.296], [2.445, 4.108, 9.744], [10.469, 9.647, 2.812], [4.813, 3.088, 2.889], [5.496, 8.831, 3.385], [6.609, 5.843, 3.31], [0.884, 4.783, 7.778], [4.545, 8.098, 6.271], [5.675, 9.406, 10.089], [4.111, 5.665, 3.553], [9.261, 4.02, 6.137], [1.457, 2.227, 6.517], [7.387, 4.133, 0.979], [4.631, 0.891, 1.475], [8.76, 0.334, 8.191], [9.076, 2.967, 8.938], [3.855, 5.322, 8.064], [3.201, 5.897, 5.865], [4.39, 0.115, 7.054], [1.352, 6.568, 0.12], [3.81, 8.473, 1.303], [10.022, 9.196, 5.983], [8.453, 6.28, 7.144], [8.207, 7.835, 9.514], [9.279, 6.248, 4.409]]}}, "run_times": ["melt and quench on the learned potential PET-MAD-S 1.6, 6 runs (96 to 99 atoms): 4,808 to 5,244 s each on 4 vCPUs (AMD EPYC).", "r²SCAN+rVV10 relaxation in VASP, 6 runs (96 to 99 atoms): 235 to 590 s each on 16 vCPUs (AMD EPYC, Intel Xeon).", "r²SCAN response to a field in VASP, 4 runs (97 to 99 atoms): 803 to 1,854 s each on 16 vCPUs (AMD EPYC, Intel Xeon).", "r²SCAN+rVV10 force constants in VASP, 4 runs (97 to 99 atoms): 507 to 753 s each on 16 vCPUs (AMD EPYC, Intel Xeon).", "r²SCAN+rVV10 elastic constants in VASP, 6 runs (96 to 99 atoms): 755 to 1,216 s each on 16 vCPUs (AMD EPYC, Intel Xeon).", "HSE06 levels in VASP, 4 runs (97 to 99 atoms): 162 to 233 s each on 16 vCPUs (AMD EPYC, Intel Xeon).", "r²SCAN optical spectrum in VASP, 4 runs (97 to 99 atoms): 492 to 764 s each on 16 vCPUs (AMD EPYC, Intel Xeon)."]}